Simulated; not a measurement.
{"material": "amorphous SiO₂/largely crystalline HfO₂ with an oxide layer of 50% Mo and 50% Y", "family": "dipole layers between amorphous silica and largely crystalline hafnia", "design": {"dopant": "Y", "codopant": "Mo", "share": 50}, "added_cations_1e14_per_cm2": {"Mo": 3.63, "Y": 3.63}, "method": "Learned potentials made this structure. NEP89 quenched the two films, and PET-MAD relaxed them, and then, with every mass set to 25 u, melted the middle of the stack at 5000 K, held it at 3200 K for 4.5 ps, cooled it to 1400 K in 9 ps and then to 100 K, and relaxed it. r²SCAN at 500 eV (PAW, Γ point, dipole correction) then relaxed it for up to 12 steps, towards 0.12 eV/Å. Atoms tagged 0 stayed where the potentials put them, and those tagged 2 moved as one body. The undoped stacks' and crystalline oxides' values were calculated beforehand in the DFT code, with the same PAW files. A threshold shift is the vacuum step of a blank, which is the same stack with a layer of HfO₂, less this stack's.", "check_against_measurements": "This method missed its check: for six elements, differences between mean shifts were 0.32 V off, where 0.25 was allowed and predicting no change gives 0.44. That supports a large change's direction, and not its size. The other quantities are unchecked. No measured shift was compared for Mo. Measured with Y alone, in other stacks: −0.14 V for 0.1 nm of its oxide, and −0.22 V for 0.7 nm (Zheng et al., IEEE Transactions on Electron Devices, 2022).", "limits": "There is no silicon channel, gate metal or fixed charge, and the layer was put at the interface by hand. The potentials have no explicit long-range electrostatics. PET-MAD's energies favour large dipoles more than r²SCAN's do, so it probably exaggerates differences between layers. The slab's free faces can set its gap. The melt's height is fixed by an assumed volume for each oxide, which the added thickness mostly repeats.", "note": "This is one small glass. Its step scatters from glass to glass by 0.6 to 1.2 V, depending on the layer, so only the mean of many is a prediction. A state's shares are as the DFT code divides it among the atoms, and another division would give other shares.", "zero_of_the_shifts": "The blank only adds HfO₂ to HfO₂, which should shift nothing, yet its vacuum step lies 0.26 ± 0.05 V from that of the stack with no layer, for an unknown cause. So the zero of these shifts is unsure by about that much, and those from the blank were mostly more negative than the measured ones. This layer's mean shift is negative from the blank and positive from the stack with no layer, so the calculation doesn't show which way it moves a threshold.", "threshold_shift_of_all_cells_V": {"mean": -0.226, "standard_error": 0.074, "cells": 128, "mean_from_the_stack_with_no_layer": 0.039}, "r2SCAN": {"vacuum_step_hafnia_less_silica_eV": -0.971, "slab_gap_eV": 2.037, "highest_filled_state_shares": {"Si": 0.02, "O": 0.96, "Hf": 0.01, "Y": 0.0, "Mo": 0.0}, "lowest_empty_state_shares": {"Si": 0.03, "O": 0.38, "Hf": 0.0, "Y": 0.0, "Mo": 0.59}, "threshold_shift_V": -0.27, "largest_force_left_eV_per_angstrom": 0.118, "dopants": {"Mo": {"effective_coordination_number": 4.55, "oxygen_bond_angstrom": 1.833, "share_of_its_oxygens_on_Si": 0.25, "share_of_its_oxygens_on_Hf": 0.5}, "Y": {"effective_coordination_number": 5.28, "oxygen_bond_angstrom": 2.256, "share_of_its_oxygens_on_Si": 0.17, "share_of_its_oxygens_on_Hf": 0.72}}, "Si_O_Si_bridges": 42, "oxygens_on_one_Si": 11, "O_O_bonds": 0}, "structure_from_the_learned_potentials": {"cell_angstrom": [10.5, 10.5, 30.0], "elements": "Si Si O O O O Si Si O Si Si Si O O Si O O O O O Si Si Si O Si Si O O Si Si O Si O O O O O Si Si O O O O O O O O O O O Si O Si O O O Si O O O Si O O O O O O O O Si Si O O O O O Hf Hf Hf O O O Hf O O O O O Hf O Hf O Hf O O O O Hf O O Hf O Hf Hf Hf O O Hf Hf O Hf O O O O O Hf O O O O O Hf Hf Hf O Hf O Hf O O O O O O Hf O O O O O Hf O Hf O Y Mo O O O O Mo O Y O O O O O O O O O Y Y Mo O O Mo O", "tags": "11101110100010000010101010011111000100001110011001001010010111100110010111211111121212222121212112221222111211222212111221212112221111222222112111111111111111111111111111", "positions_angstrom": [[0.298, 0.025, 9.158], [8.119, 1.049, 9.177], [3.248, 4.95, 10.916], [2.651, 1.291, 7.217], [9.069, 4.983, 17.456], [7.938, 9.522, 12.229], [4.909, 7.828, 13.926], [8.625, 1.405, 6.107], [8.407, 6.802, 12.3], [2.862, 2.906, 7.147], [1.826, 6.92, 8.5], [10.411, 3.842, 6.058], [3.856, 2.557, 11.171], [6.499, 3.457, 7.381], [7.624, 4.631, 7.425], [4.256, 3.054, 6.226], [7.015, 5.874, 6.601], [8.949, 10.359, 5.685], [6.055, 7.768, 12.762], [7.37, 8.236, 5.559], [7.224, 0.288, 12.987], [3.783, 0.12, 7.254], [3.943, 3.755, 10.055], [3.461, 9.398, 6.223], [7.41, 8.03, 11.871], [7.291, 8.768, 8.765], [8.755, 1.414, 7.751], [8.734, 4.29, 13.485], [8.131, 2.819, 13.854], [7.049, 3.923, 9.999], [6.697, 2.836, 14.631], [2.9, 2.504, 12.521], [2.096, 7.242, 5.354], [6.136, 8.044, 7.875], [7.091, 1.838, 5.621], [3.036, 3.233, 13.964], [9.135, 4.276, 6.97], [0.604, 6.722, 5.841], [6.324, 7.329, 6.412], [3.176, 3.6, 8.606], [3.031, 0.925, 12.903], [7.983, 1.715, 12.634], [7.508, 2.364, 9.871], [7.843, 4.937, 8.989], [9.776, 2.42, 5.476], [7.306, 8.021, 10.227], [1.929, 8.18, 9.55], [1.421, 3.504, 6.641], [3.222, 7.095, 7.677], [7.33, 4.527, 11.451], [3.409, 7.758, 6.199], [8.639, 8.682, 7.806], [8.612, 5.204, 12.155], [4.869, 7.239, 5.69], [3.668, 9.484, 11.208], [10.0, 7.893, 5.576], [8.78, 8.806, 6.158], [1.553, 0.141, 10.166], [7.026, 10.352, 9.013], [4.005, 6.554, 14.054], [4.143, 10.281, 12.538], [8.374, 1.987, 17.523], [9.476, 0.5, 9.944], [5.224, 0.85, 7.03], [3.758, 9.966, 8.715], [0.507, 9.962, 7.762], [5.471, 4.048, 9.75], [0.204, 5.249, 5.221], [0.657, 6.54, 7.459], [2.756, 9.541, 9.893], [5.748, 2.313, 6.509], [5.66, 0.353, 12.442], [6.409, 9.621, 21.076], [3.97, 4.374, 16.101], [8.024, 2.521, 24.774], [9.743, 7.386, 15.879], [2.231, 2.496, 19.229], [4.841, 4.262, 20.677], [7.485, 9.754, 19.381], [1.062, 9.486, 21.199], [7.327, 0.06, 14.566], [2.774, 6.026, 24.767], [0.196, 7.738, 20.507], [10.466, 2.524, 24.716], [0.794, 2.49, 20.945], [8.026, 6.02, 24.769], [2.768, 9.525, 24.771], [10.42, 7.777, 22.76], [9.171, 7.773, 24.346], [3.745, 9.708, 20.626], [6.584, 9.521, 23.246], [6.248, 2.618, 21.052], [9.172, 0.77, 24.349], [9.224, 6.205, 20.893], [7.697, 4.268, 22.957], [7.125, 7.723, 19.206], [9.352, 9.228, 20.018], [3.918, 0.772, 24.347], [5.17, 0.771, 22.762], [7.699, 0.769, 22.96], [4.829, 0.911, 20.649], [5.171, 7.77, 22.76], [3.918, 7.774, 24.344], [3.92, 4.273, 24.348], [10.343, 0.535, 20.635], [3.663, 1.112, 18.79], [1.235, 5.961, 21.023], [1.335, 6.026, 23.24], [7.812, 5.909, 19.562], [6.426, 5.899, 21.095], [6.584, 6.02, 23.245], [7.698, 7.772, 22.958], [5.17, 4.272, 22.763], [10.422, 0.772, 22.761], [0.392, 4.827, 15.61], [10.467, 6.025, 24.714], [2.477, 5.866, 18.993], [4.85, 8.905, 18.474], [6.884, 9.901, 17.262], [2.448, 7.777, 22.952], [2.449, 0.776, 22.955], [1.793, 2.434, 17.14], [6.583, 2.518, 23.247], [7.111, 1.439, 16.016], [1.332, 9.526, 23.241], [8.547, 1.09, 20.006], [7.289, 2.543, 19.128], [10.462, 9.526, 24.716], [1.335, 2.525, 23.243], [2.773, 2.525, 24.772], [1.144, 0.594, 19.091], [3.622, 4.027, 18.88], [3.804, 5.975, 20.606], [5.134, 0.594, 15.902], [5.209, 9.521, 24.714], [9.171, 4.27, 24.344], [5.215, 2.521, 24.72], [5.217, 6.025, 24.72], [8.02, 9.522, 24.779], [2.449, 4.274, 22.957], [6.538, 5.563, 16.493], [10.377, 4.412, 20.691], [10.421, 4.271, 22.758], [2.738, 9.746, 18.879], [1.034, 4.286, 19.009], [5.081, 7.777, 20.488], [5.278, 4.814, 17.311], [9.076, 2.198, 15.038], [4.058, 9.198, 13.725], [10.237, 6.936, 18.629], [5.476, 8.136, 15.512], [5.133, 9.43, 16.736], [3.606, 2.564, 20.924], [10.169, 3.079, 16.699], [1.514, 3.229, 11.867], [6.266, 4.478, 19.06], [8.666, 3.889, 19.87], [2.038, 7.881, 19.327], [1.538, 6.001, 12.686], [1.819, 6.277, 17.026], [6.174, 0.857, 19.164], [9.992, 4.957, 11.298], [5.77, 2.83, 17.244], [2.463, 5.356, 14.851], [3.665, 2.216, 16.099], [10.363, 6.198, 16.897], [4.403, 6.251, 18.027], [3.286, 9.685, 16.83], [1.37, 5.018, 11.3], [1.362, 5.766, 9.601]]}, "structure_after_r2SCAN": {"cell_angstrom": [10.5, 10.5, 30.0], "elements": "Si Si O O O O Si Si O Si Si Si O O Si O O O O O Si Si Si O Si Si O O Si Si O Si O O O O O Si Si O O O O O O O O O O O Si O Si O O O Si O O O Si O O O O O O O O Si Si O O O O O Hf Hf Hf O O O Hf O O O O O Hf O Hf O Hf O O O O Hf O O Hf O Hf Hf Hf O O Hf Hf O Hf O O O O O Hf O O O O O Hf Hf Hf O Hf O Hf O O O O O O Hf O O O O O Hf O Hf O Y Mo O O O O Mo O Y O O O O O O O O O Y Y Mo O O Mo O", "tags": "11101110100010000010101010011111000100001110011001001010010111100110010111211111121212222121212112221222111211222212111221212112221111222222112111111111111111111111111111", "positions_angstrom": [[0.327, 0.01, 9.217], [8.129, 1.045, 9.178], [3.3, 4.835, 10.956], [2.651, 1.291, 7.217], [9.493, 4.983, 17.484], [8.133, 9.475, 12.091], [5.139, 7.77, 13.86], [8.625, 1.405, 6.107], [8.592, 6.757, 12.201], [2.862, 2.906, 7.147], [1.826, 6.92, 8.5], [10.411, 3.842, 6.058], [3.911, 2.409, 11.018], [6.499, 3.457, 7.381], [7.624, 4.631, 7.425], [4.256, 3.054, 6.226], [7.015, 5.874, 6.601], [8.949, 10.359, 5.685], [6.236, 7.729, 12.657], [7.37, 8.236, 5.559], [7.434, 0.23, 12.883], [3.783, 0.12, 7.254], [3.984, 3.706, 10.022], [3.461, 9.398, 6.223], [7.583, 7.982, 11.793], [7.291, 8.768, 8.765], [8.755, 1.414, 7.751], [8.805, 4.253, 13.45], [8.273, 2.745, 13.796], [7.069, 3.921, 10.002], [6.837, 2.615, 14.545], [3.005, 2.421, 12.394], [2.096, 7.242, 5.354], [6.136, 8.044, 7.875], [7.091, 1.838, 5.621], [3.263, 3.223, 13.775], [9.135, 4.276, 6.97], [0.604, 6.722, 5.841], [6.324, 7.329, 6.412], [3.176, 3.6, 8.606], [3.246, 0.882, 12.924], [8.184, 1.663, 12.542], [7.518, 2.362, 9.862], [7.843, 4.937, 8.989], [9.776, 2.42, 5.476], [7.386, 7.962, 10.169], [1.946, 8.174, 9.56], [1.421, 3.504, 6.641], [3.222, 7.095, 7.677], [7.359, 4.525, 11.448], [3.409, 7.758, 6.199], [8.639, 8.682, 7.806], [8.695, 5.143, 12.11], [4.869, 7.239, 5.69], [3.754, 9.452, 11.192], [10.0, 7.893, 5.576], [8.78, 8.806, 6.158], [1.585, 0.116, 10.222], [7.026, 10.352, 9.013], [4.202, 6.515, 13.896], [4.335, 10.22, 12.498], [8.849, 1.805, 17.406], [9.49, 0.514, 9.95], [5.224, 0.85, 7.03], [3.758, 9.966, 8.715], [0.54, 9.979, 7.808], [5.497, 4.052, 9.736], [0.204, 5.249, 5.221], [0.657, 6.54, 7.459], [2.79, 9.522, 9.911], [5.748, 2.313, 6.509], [5.85, 0.294, 12.357], [7.012, 9.419, 20.918], [4.392, 4.21, 15.907], [8.639, 2.332, 24.609], [10.257, 7.305, 15.7], [2.786, 2.302, 19.036], [5.417, 4.085, 20.524], [8.037, 9.56, 19.213], [1.688, 9.32, 20.995], [7.604, -0.056, 14.44], [3.389, 5.836, 24.603], [0.781, 7.566, 20.355], [11.08, 2.335, 24.552], [1.388, 2.307, 20.77], [8.641, 5.83, 24.604], [3.382, 9.336, 24.607], [11.034, 7.587, 22.595], [9.785, 7.584, 24.182], [4.324, 9.496, 20.565], [7.198, 9.332, 23.082], [6.822, 2.424, 20.918], [9.786, 0.581, 24.184], [9.825, 6.024, 20.589], [8.312, 4.078, 22.792], [7.675, 7.532, 19.021], [9.894, 9.054, 19.952], [4.532, 0.583, 24.182], [5.785, 0.582, 22.597], [8.314, 0.579, 22.796], [5.374, 0.711, 20.516], [5.785, 7.581, 22.595], [4.533, 7.584, 24.179], [4.535, 4.084, 24.184], [10.895, 0.352, 20.482], [4.172, 0.867, 18.723], [1.803, 5.769, 20.869], [1.949, 5.836, 23.076], [8.357, 5.704, 19.315], [7.005, 5.698, 20.933], [7.199, 5.83, 23.081], [8.313, 7.583, 22.794], [5.785, 4.082, 22.599], [11.036, 0.583, 22.596], [0.723, 4.695, 15.534], [11.082, 5.836, 24.549], [3.059, 5.659, 18.806], [5.382, 8.751, 18.406], [7.337, 9.741, 17.084], [3.063, 7.587, 22.788], [3.064, 0.586, 22.79], [2.292, 2.274, 16.928], [7.198, 2.329, 23.082], [7.472, 1.246, 15.983], [1.946, 9.336, 23.077], [9.104, 0.895, 19.855], [7.845, 2.354, 19.061], [11.077, 9.336, 24.551], [1.949, 2.335, 23.079], [3.388, 2.336, 24.608], [1.643, 0.426, 18.91], [4.164, 3.825, 18.712], [4.375, 5.776, 20.43], [5.458, 0.428, 15.89], [5.824, 9.332, 24.55], [9.786, 4.08, 24.179], [5.83, 2.332, 24.556], [5.831, 5.836, 24.555], [8.634, 9.332, 24.615], [3.064, 4.085, 22.792], [7.015, 5.267, 16.245], [10.944, 4.222, 20.53], [11.035, 4.081, 22.594], [3.224, 9.546, 18.863], [1.548, 4.123, 18.813], [5.669, 7.571, 20.355], [5.759, 4.557, 17.102], [9.282, 2.181, 14.952], [4.295, 9.156, 13.701], [10.801, 7.033, 18.388], [5.83, 7.973, 15.375], [5.522, 9.246, 16.66], [4.184, 2.392, 20.768], [10.592, 2.941, 16.598], [1.578, 3.091, 11.812], [6.801, 4.289, 18.883], [9.218, 3.67, 19.775], [2.62, 7.637, 19.208], [1.572, 5.867, 12.683], [2.283, 6.114, 16.874], [6.716, 0.671, 19.029], [10.04, 4.806, 11.221], [6.217, 2.646, 17.115], [2.793, 5.252, 14.776], [4.034, 2.091, 15.674], [10.818, 6.149, 16.788], [4.933, 6.039, 17.826], [3.689, 9.366, 16.795], [1.41, 4.918, 11.284], [1.456, 5.744, 9.604]]}, "run_times": ["melt and quench of 2 cells with the learned potential PET-MAD, 64 runs (170 atoms): 2,051 to 5,493 s each on 4 vCPUs (AMD EPYC, Intel Xeon).", "r²SCAN relaxation, 128 runs (170 atoms): 131 to 1,350 s each on 16 vCPUs (AMD EPYC, Intel Xeon).", "HSE06 single point, 4 runs (170 atoms): 487 to 845 s each on 16 vCPUs (AMD EPYC, Intel Xeon)."]}